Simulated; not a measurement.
{"formula": "LuCuAs2", "space_group": "P4/nmm", "property": "surface energy and work function", "of": {"face": "(1 0 2)", "termination": "CuAs, with Lu at 0.10 Å beneath it as cut"}, "method": {"name": "r²SCAN on a slab", "program": "dft", "known_error": "In our r²SCAN tests, work functions were 0.2 eV too low on average and up to 0.7 (37 faces of 16 crystals), and five elements' mean surface energies within 21% of measurement; compounds' are untested."}, "notes": ["The surface stress is rough: in our test on one face of a metal, it went from 0.8 to 1.9 N/m with the mesh and the thickness.", "The slab is bare and stoichiometric. A learned potential (PET-OMat) chose its cut and starting positions, from which r²SCAN relaxed it. A reconstruction may have been missed, and no other thickness was tried."], "structure": {"origin_choice": 2, "cell": {"a": 3.835, "c": 9.731}, "sites": [["Lu", "2c", 0.25, 0.25, 0.2667], ["Cu", "2a", 0.75, 0.25, 0], ["As", "2b", 0.75, 0.25, 0.5], ["As", "2c", 0.25, 0.25, 0.8367]], "relaxed_in": "r²SCAN", "starting_structure": "a calculated one from the Materials Project", "slab": {"atoms": 32, "thickness_A": 12.0, "surface_cell": {"a": 3.84, "b": 12.39, "gamma": 90.0}}}, "values": {"surface_energy_J_per_m2": 0.91, "work_function_eV": 4.11, "tensile_surface_stress_averaged_over_directions_N_per_m": 0.2, "outer_atoms_move_out_from_slab_middle_A": {"Cu": -0.35, "As": 0.07}}, "ground_state": {"method": "r²SCAN", "program": "dft", "energy_above_hull_meV_per_atom": 6, "magnetic_order": "none"}, "notes_on_the_results": {"notes": ["The cut breaks 12.6 Lu–As (2.89 to 2.97 Å), 12.6 Lu–Cu (3.23 Å), 4.2 As–As (2.71 Å), 4.2 Cu–As (2.49 Å) and 4.2 Cu–Cu (2.71 Å) bonds per nm², for the two new faces together."]}, "run_times": {"this_property": ["The learned potential PET-OMat, first guess at the structure, which DFT may not use (8 atoms): 9 s on 4 vCPUs (Intel Xeon).", "The learned potential PET-OMat, screening and relaxations of candidate slabs, 3 runs (at most 112 atoms): from 28 s (1 face) to 3.4 min (12 faces) on 16 vCPUs (AMD EPYC), summing to 4.5 min.", "r²SCAN relaxation in a fixed cell, 3 runs (cell with vacuum): from 46 s (24 atoms, 40 k-points, 7 steps) to 65 s (32 atoms, 30 k-points, 8 steps) on 16 vCPUs (AMD EPYC), summing to 2.9 min.", "r²SCAN single point, 4 runs: from 29 s (16 atoms, 840 k-points) to 1.8 min (24 atoms, 90 k-points, cell with vacuum) on 16 vCPUs, summing to 4.0 min.", "r²SCAN single point, 2 runs (8 atoms): 30 s (1,530 k-points) and 68 s (1,650 k-points) on 4 vCPUs (AMD EPYC).", "Together these used 3.2 vCPU-hours.", "These runs were for 3 cuts of its faces together."]}}